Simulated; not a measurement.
{"formula": "AgRhSe4", "space_group": "P2/m", "property": "plasma frequency and Fermi velocity", "method": {"name": "r²SCAN", "program": "The DFT code and BoltzTraP2 26.3.1", "known_error": "In our tests on 28 metals, its plasma frequencies missed the measured ones by 13% in the median and were mostly too high, most of all in the magnets Fe and FeSn, at 1.7 and 2.6 times the measured."}, "notes": ["BoltzTraP2 interpolated the bands from 1143 irreducible k-points. The sums over the Fermi surface are at 300 K, without spin–orbit coupling. The plasma frequency is Drude's, unscreened. All electrons are taken to have one mean free path λ, which isn't calculated. Correlations that make electrons heavier are left out.", "The remaining notes are on the crystal's structure and ground state.", "r²SCAN puts Cu's and Ag's filled d levels too high, so such a compound's gap is typically 0.6 to 1.1 eV too narrow, and can close."], "caution": "Some of these results are doubtful; see the notes after them.", "structure": {"cell": {"a": 4.875, "b": 3.75, "c": 7.198, "beta": 92.73}, "sites": [["Ag", "1a", 0, 0, 0], ["Rh", "1f", 0, 0.5, 0.5], ["Se", "2m", 0.2966, 0, 0.3962], ["Se", "2n", 0.2161, 0.5, 0.8191]], "relaxed_in": "r²SCAN", "starting_structure": "a calculated one from the Alexandria database"}, "values": {"plasma_frequency_eV": 1.28, "rms_fermi_velocity_1e5_m_per_s": 3.03, "resistivity_times_mean_free_path_1e-16_ohm_m2": 96.5, "lowest_plasma_frequency_eV": 0.59, "highest_plasma_frequency_eV": 1.55, "resistivity_times_mean_free_path_along_best_axis_1e-16_ohm_m2": 67.0, "resistivity_times_mean_free_path_along_worst_axis_1e-16_ohm_m2": 349}, "ground_state": {"method": "r²SCAN", "program": "dft", "energy_above_hull_meV_per_atom": 34, "magnetic_order": "none"}, "notes_on_the_results": {"notes": ["The plasma frequency is 1.55 eV along b, 1.46 at 6° from [10−1] and 0.59 at 16° from [101], with a root mean square of 1.28. On their own k-mesh, these sums have 0.15 states per eV and atom at the Fermi level.", "The resistivity times λ is 67.0 × 10⁻¹⁶ Ω m² along b, 75.2 at 6° from [10−1] and 349 at 16° from [101], with a harmonic mean of 96.5.", "In this method it has few carriers, whose number rests on a slight overlap of the bands, so these figures are only rough."]}, "run_times": {"this_property": ["r²SCAN single point with band energies (6 atoms, 336 k-points, bands at 162 k-points): 22 s on 4 vCPUs (AMD EPYC).", "r²SCAN single point with band energies, 4 runs (6 atoms, 336 k-points): from 8 s (bands at 320 k-points) to 16 s (bands at 1,143 k-points) on 16 vCPUs (AMD EPYC), summing to 47 s.", "BoltzTraP2, band interpolation and Boltzmann transport, 3 runs (6 atoms, 3 bands): from 2 s (162 irreducible k-points) to 7 s (1,143 irreducible k-points) on 4 vCPUs (AMD EPYC), summing to 11 s.", "Together these used 15 vCPU-minutes."]}}